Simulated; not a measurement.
{"material": "amorphous Si₈₄Al₁₆ oxynitride with 19% N", "family": "silicate, aluminate and oxynitride glasses", "design": {"Al": 16, "Mg": 0, "Sr": 0, "La": 0, "Y": 0, "Sc": 0, "Ta": 0, "Ti": 0, "nitrogen": 19}, "nominal_atomic_percent": {"Si": 30.51, "Al": 5.81, "O": 51.58, "N": 12.1}, "method": "A learned potential (a NEP fitted to r²SCAN) cooled 16 melts of about 402 atoms from 4097 K at 7 K/ps in LAMMPS. Anions were kept from pairing in the melts, and any percentage of N in the name is of the anions. The densities and neighbours are the potential's, at 300 K, over the 16 that stayed amorphous. The mean coordination counts the anions around a cation, which lie within 2.4 Å of Al and 2.1 Å of Si, or 0.1 Å more for nitrogen. The neighbours are counted in the same way. The rest are means over small cells, which the potential quenched faster. r²SCAN in the DFT code relaxed the atoms without spin, in a cell whose volume the potential had set, and HSE06 was run on the result. A gap lies between a cell's highest filled and lowest empty levels at Γ, so tail and defect states count. The formation energy is from the elements' crystals and O₂ and N₂ molecules, with no correction. The quench is many orders of magnitude faster than any real melt's, and the glass has no hydrogen or pores, so a deposited film may be denser or lighter. This composition may crystallise, unmix or lose nitrogen when it is really melted.", "check_against_measurements": {"summary": "This method's density was compared with 56 measurements on bulk silicate, aluminate and oxynitride glasses, of which 23 were new after the potential's last refit. It was 4% low on average and 11% low at worst, in the only glass with Ta, and a change between two glasses was off by 3.7% (root mean square). Only one glass had Ti, and every one with nitrogen also had Mg, Sr, Sc, Y or La. The number density is the same quantity over the known mean mass, so it has the same errors. No deposited film was compared, and nor was any gap, formation energy or coordination number.", "properties": {"density": {"bar": "met", "least_change_taken_as_resolved": "8%"}, "number density": {"bar": "met", "least_change_taken_as_resolved": "8%"}}}, "density_g_per_cm3": {"mean": 2.475, "standard_error": 0.011}, "atoms_per_nm3": {"mean": 74.223, "standard_error": 0.327}, "mean_coordination": {"mean": 4.01, "standard_error": 0.004}, "formation_energy_ev_per_atom": {"mean": -2.513, "standard_error": 0.011}, "r2scan_gap_ev": {"mean": 4.094, "standard_error": 0.199}, "hse06_gap_ev": {"mean": 5.065, "standard_error": 0.212}, "each_glass_density_g_per_cm3": [2.505, 2.491, 2.565, 2.458, 2.464, 2.532, 2.435, 2.487, 2.482, 2.464, 2.418, 2.538, 2.447, 2.403, 2.465, 2.452], "neighbours": {"Al": {"O": {"number": 3.184, "distance_angstrom": 1.807}, "N": {"number": 0.89, "distance_angstrom": 1.886}}, "Si": {"O": {"number": 2.97, "distance_angstrom": 1.635}, "N": {"number": 1.028, "distance_angstrom": 1.73}}}, "small_cells": {"asked": 6, "relaxed": 6, "with_hse06": 6, "whose_relaxation_ended_early": 0, "with_crystalline_order": 0}, "run_times": ["a learned potential's quench at 7 K/ps in LAMMPS, 4 melts to a run, 4 runs (399 to 402 atoms): 3,154 to 3,285 s each on 4 vCPUs (AMD EPYC).", "a learned potential's quench of 6 small cells in LAMMPS (80 atoms): 160 s on 4 vCPUs (AMD EPYC).", "r²SCAN relaxation, 6 runs (77 to 80 atoms): 17 to 71 s each on 16 vCPUs (AMD EPYC, Intel Xeon).", "r²SCAN single point, 6 runs (77 to 80 atoms): 5 to 16 s each on 16 vCPUs (AMD EPYC, Intel Xeon).", "HSE06 single point, 6 runs (77 to 80 atoms): 9 to 18 s each on 16 vCPUs (AMD EPYC, Intel Xeon)."]}